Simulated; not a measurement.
{"formula": "C10H14B2CdCl4N2O4", "space_group": "P-1", "property": "electric field gradients and quadrupole couplings", "method": {"name": "r²SCAN+rVV10", "program": "dft", "known_error": "In our tests on 74 crystals, 83 quadrupole couplings of various elements lay typically 10% from the measured ones, and within 25% four times in five, though small ones can be far off."}, "notes": ["The gradients are for atoms at rest. Vzz is the tensor's principal value of largest size. A coupling is the size of eQVzz/h, for the isotope's tabulated quadrupole moment Q (Stone, IAEA, INDC(NDS)-0833, 2021). A site's number counts its element's sites in the structure's order.", "Our tests had no ²H, and no ¹⁴N in a molecule. Where water or a CH₃, NH₃ or NH₄ group turns, a measured coupling is an average, and can be far smaller.", "The remaining notes are on the crystal's structure and ground state.", "The gap in r²SCAN+rVV10 is typically 20 to 30% too narrow, by our tests."], "caution": "Some of these results are doubtful; see the notes after them.", "structure": {"cell": {"a": 6.87, "b": 9.03, "c": 14.359, "alpha": 95.25, "beta": 103.66, "gamma": 108.29}, "sites": [["N", "2i", 0.1595, 0.4791, 0.2226], ["N", "2i", 0.2757, 0.4138, 0.8654], ["H", "2i", 0.1098, 0.2394, 0.1956], ["H", "2i", 0.1175, 0.2147, 0.3695], ["H", "2i", 0.1625, 0.4913, 0.1518], ["H", "2i", 0.1737, 0.4562, 0.4855], ["H", "2i", 0.2186, 0.7186, 0.2506], ["H", "2i", 0.2166, 0.1749, 0.8343], ["H", "2i", 0.2559, 0.0732, 0.5053], ["H", "2i", 0.2461, 0.921, 0.3627], ["H", "2i", 0.2505, 0.3997, 0.9322], ["H", "2i", 0.2785, 0.8399, 0.5935], ["H", "2i", 0.2815, -0.0036, 0.735], ["H", "2i", 0.3458, 0.6551, 0.8986], ["H", "2i", 0.369, 0.4596, 0.6188], ["H", "2i", 0.4133, 0.6974, 0.7365], ["Cd", "2i", 0.2462, 0.9354, 0.0534], ["B", "2i", 0.245, 0.7637, 0.4561], ["B", "2i", 0.2653, 0.1468, 0.64], ["C", "2i", 0.1326, 0.3382, 0.2505], ["C", "2i", 0.1392, 0.3279, 0.3465], ["C", "2i", 0.1726, 0.4637, 0.4106], ["C", "2i", 0.1962, 0.613, 0.2835], ["C", "2i", 0.204, 0.611, 0.3807], ["C", "2i", 0.2565, 0.2838, 0.8055], ["C", "2i", 0.2863, 0.2949, 0.7138], ["C", "2i", 0.3319, 0.5597, 0.8434], ["C", "2i", 0.3407, 0.4462, 0.6891], ["C", "2i", 0.3657, 0.5793, 0.7537], ["O", "2i", 0.2556, 0.9076, 0.4309], ["O", "2i", 0.2568, 0.0035, 0.6659], ["O", "2i", 0.2598, 0.1671, 0.5471], ["O", "2i", 0.2644, 0.7448, 0.5499], ["Cl", "2i", 0.1732, 0.2027, 0.0272], ["Cl", "2i", 0.2261, 0.9929, 0.2317], ["Cl", "2i", 0.2633, 0.6557, 0.0589], ["Cl", "2i", 0.3317, 0.9323, 0.8789]], "relaxed_in": "r²SCAN+rVV10", "starting_structure": "a measured one from the Crystallography Open Database"}, "values": {"sites": {"N1": {"Vzz_1e21_V_per_m2": 1.68, "asymmetry": 0.03, "isotope": "14N", "quadrupole_coupling_size_MHz": 0.832, "highest_NQR_line_MHz": 0.63}, "N2": {"Vzz_1e21_V_per_m2": 1.61, "asymmetry": 0.57, "isotope": "14N", "quadrupole_coupling_size_MHz": 0.797, "highest_NQR_line_MHz": 0.712}, "H1": {"Vzz_1e21_V_per_m2": 2.68, "asymmetry": 0.06, "isotope": "2H", "quadrupole_coupling_size_MHz": 0.185, "highest_NQR_line_MHz": 0.142}, "H2": {"Vzz_1e21_V_per_m2": 2.87, "asymmetry": 0.04, "isotope": "2H", "quadrupole_coupling_size_MHz": 0.198, "highest_NQR_line_MHz": 0.151}, "H3": {"Vzz_1e21_V_per_m2": 2.69, "asymmetry": 0.12, "isotope": "2H", "quadrupole_coupling_size_MHz": 0.186, "highest_NQR_line_MHz": 0.145}, "H4": {"Vzz_1e21_V_per_m2": 2.87, "asymmetry": 0.01, "isotope": "2H", "quadrupole_coupling_size_MHz": 0.199, "highest_NQR_line_MHz": 0.15}, "H5": {"Vzz_1e21_V_per_m2": 2.55, "asymmetry": 0.08, "isotope": "2H", "quadrupole_coupling_size_MHz": 0.176, "highest_NQR_line_MHz": 0.136}, "H6": {"Vzz_1e21_V_per_m2": 2.67, "asymmetry": 0.1, "isotope": "2H", "quadrupole_coupling_size_MHz": 0.184, "highest_NQR_line_MHz": 0.143}, "H7": {"Vzz_1e21_V_per_m2": 3.32, "asymmetry": 0.08, "isotope": "2H", "quadrupole_coupling_size_MHz": 0.229, "highest_NQR_line_MHz": 0.177}, "H8": {"Vzz_1e21_V_per_m2": 3.28, "asymmetry": 0.08, "isotope": "2H", "quadrupole_coupling_size_MHz": 0.227, "highest_NQR_line_MHz": 0.175}, "H9": {"Vzz_1e21_V_per_m2": 2.97, "asymmetry": 0.11, "isotope": "2H", "quadrupole_coupling_size_MHz": 0.205, "highest_NQR_line_MHz": 0.16}, "H10": {"Vzz_1e21_V_per_m2": 3.43, "asymmetry": 0.08, "isotope": "2H", "quadrupole_coupling_size_MHz": 0.237, "highest_NQR_line_MHz": 0.183}, "H11": {"Vzz_1e21_V_per_m2": 3.59, "asymmetry": 0.08, "isotope": "2H", "quadrupole_coupling_size_MHz": 0.248, "highest_NQR_line_MHz": 0.191}, "H12": {"Vzz_1e21_V_per_m2": 2.68, "asymmetry": 0.05, "isotope": "2H", "quadrupole_coupling_size_MHz": 0.185, "highest_NQR_line_MHz": 0.141}, "H13": {"Vzz_1e21_V_per_m2": 2.84, "asymmetry": 0.0, "isotope": "2H", "quadrupole_coupling_size_MHz": 0.196, "highest_NQR_line_MHz": 0.147}, "H14": {"Vzz_1e21_V_per_m2": 2.8, "asymmetry": 0.05, "isotope": "2H", "quadrupole_coupling_size_MHz": 0.193, "highest_NQR_line_MHz": 0.147}, "Cd": {"Vzz_1e21_V_per_m2": -2.43, "asymmetry": 0.21}, "B1": {"Vzz_1e21_V_per_m2": 2.94, "asymmetry": 0.26, "isotope": "11B", "quadrupole_coupling_size_MHz": 2.89, "highest_NQR_line_MHz": 1.46}, "B2": {"Vzz_1e21_V_per_m2": 2.96, "asymmetry": 0.27, "isotope": "11B", "quadrupole_coupling_size_MHz": 2.91, "highest_NQR_line_MHz": 1.47}, "C1": {"Vzz_1e21_V_per_m2": -4.07, "asymmetry": 0.85}, "C2": {"Vzz_1e21_V_per_m2": 3.38, "asymmetry": 0.18}, "C3": {"Vzz_1e21_V_per_m2": 4.66, "asymmetry": 0.03}, "C4": {"Vzz_1e21_V_per_m2": -3.73, "asymmetry": 0.8}, "C5": {"Vzz_1e21_V_per_m2": 3.62, "asymmetry": 0.56}, "C6": {"Vzz_1e21_V_per_m2": -4.02, "asymmetry": 0.89}, "C7": {"Vzz_1e21_V_per_m2": 3.38, "asymmetry": 0.59}, "C8": {"Vzz_1e21_V_per_m2": -4.07, "asymmetry": 0.84}, "C9": {"Vzz_1e21_V_per_m2": 4.5, "asymmetry": 0.01}, "C10": {"Vzz_1e21_V_per_m2": 3.18, "asymmetry": 0.17}, "O1": {"Vzz_1e21_V_per_m2": 10.1, "asymmetry": 0.35, "isotope": "17O", "quadrupole_coupling_size_MHz": 6.28, "highest_NQR_line_MHz": 1.84}, "O2": {"Vzz_1e21_V_per_m2": 10.7, "asymmetry": 0.34, "isotope": "17O", "quadrupole_coupling_size_MHz": 6.63, "highest_NQR_line_MHz": 1.95}, "O3": {"Vzz_1e21_V_per_m2": 10.0, "asymmetry": 0.07, "isotope": "17O", "quadrupole_coupling_size_MHz": 6.22, "highest_NQR_line_MHz": 1.86}, "O4": {"Vzz_1e21_V_per_m2": 10.2, "asymmetry": 0.09, "isotope": "17O", "quadrupole_coupling_size_MHz": 6.32, "highest_NQR_line_MHz": 1.89}, "Cl1": {"Vzz_1e21_V_per_m2": -6.43, "asymmetry": 0.23, "Vzz_axis": "towards a neighbouring H", "isotope": "35Cl", "quadrupole_coupling_size_MHz": 12.7, "highest_NQR_line_MHz": 6.41}, "Cl2": {"Vzz_1e21_V_per_m2": 8.24, "asymmetry": 0.23, "Vzz_axis": "at 25° to the line to its nearest atom, an H", "isotope": "35Cl", "quadrupole_coupling_size_MHz": 16.3, "highest_NQR_line_MHz": 8.21}, "Cl3": {"Vzz_1e21_V_per_m2": 8.27, "asymmetry": 0.45, "Vzz_axis": "at 45° to the line to its nearest atom, an H", "isotope": "35Cl", "quadrupole_coupling_size_MHz": 16.3, "highest_NQR_line_MHz": 8.43}, "Cl4": {"Vzz_1e21_V_per_m2": -6.77, "asymmetry": 0.21, "Vzz_axis": "at 75° to the line to its nearest atom, an H", "isotope": "35Cl", "quadrupole_coupling_size_MHz": 13.4, "highest_NQR_line_MHz": 6.74}}}, "ground_state": {"method": "r²SCAN+rVV10", "program": "dft", "energy_above_hull_meV_per_atom": 184, "magnetic_order": "none"}, "notes_on_the_results": {"notes": ["By Löwdin's projections, Cl2's p orbital along the axis of Vzz holds 1.82 electrons, and the two across it 1.94 each on average; Cl3's p orbital along the axis of Vzz holds 1.83 electrons, and the two across it 1.94 each on average; Cl4's p orbital along the axis of Vzz holds 1.95 electrons, and the two across it 1.87 each on average. These counts move charge from anions to cations, so they compare only between sites with like neighbours, and to about 0.03 electron. In our tests an imbalance of under 0.2 electron followed the gradient poorly.", "Where the asymmetry is near 1, Vzz's sign and axis say little."]}, "run_times": {"this_property": ["r²SCAN+rVV10 single point with electric field gradients (74 atoms, 60 k-points): 40 s on 16 vCPUs (AMD EPYC).", "r²SCAN+rVV10 single point (74 atoms, 60 k-points): 70 s on 16 vCPUs (AMD EPYC).", "Together these used 29 vCPU-minutes."]}}